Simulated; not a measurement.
{"material": "amorphous Zr₀.₉Ta₀.₁O₂.₀₅ on 4H-SiC", "family": "amorphous insulators on GaN and silicon carbide", "design": {"channel": "4H-SiC", "host": "Zr", "guest": "Ta", "share": 0.1, "nitrogen": 0}, "what": "one periodic stack of amorphous Zr₀.₉Ta₀.₁O₂.₀₅ and 4H-SiC(0001), with two interfaces", "formula": "Ta4Zr31C120H24O84Si120", "method": "Quenched from the melt with the learned potential PET-MAD, and partly relaxed in r²SCAN with the channel's inner planes held. The barriers use this stack's line-up, HSE06 edges for the channel, and dielectric-dependent PBE0 edges for the vibrating glass. The channel is two mirrored halves, whose backs are capped with hydrogen and face each other across a gap.", "check_against_measurements": {"summary": "Barriers for holes were compared with 18 photoemission values from three groups, mostly of simple oxides on GaN. A change of insulator within one group's values was 0.63 eV off, against 1.03 eV for predicting no change, but among the metal oxides alone it was hardly better than predicting no change. Barriers for electrons failed the same check (1.6 eV off, no better than no change), and oxynitrides, the interface's own dipole and the other properties are unchecked.", "properties": {"barrier for holes": {"bar": "missed, with an error in a change of 0.63 eV, where 0.5 was allowed and predicting no change gives 1.03", "least_change_taken_as_resolved": "0.65 eV"}}, "failed": {"barrier for electrons": "an error in a change of 1.63 eV, against a bar of 0.50 and 1.60 for predicting no change"}}, "known_limit": "Against 12 measured cases on GaN and SiC, ten of this method's conduction edges were within about 0.8 eV, as often high as low. MgO's was about 3 eV too low, and that of an oxide of Al and Ti 1.5 eV too high. So a change in the barrier for electrons between insulators was no better than predicting none.", "caveats": ["By our own rule, a cell is partly crystallised if its cations' strongest Bragg peak is over half a perfect crystal's. Glassy ones have 0.15 to 0.4 of it, and some lie between.", "The hybrid's gaps of these glasses can miss those of real films by about 2 eV either way. Silica's is 9.9 eV against a measured 8.9 (Afanas'ev and Stesmans, 2000), and MgO's barriers on GaN are 2.3 eV for holes and 0.1 for electrons, against a measured 1.2 and 2.8 (Supardan and colleagues, 2019)."], "quench_ps": 13.8, "partly_crystallised": false, "strongest_bragg_peak_of_the_cations": 0.258, "barriers_ev": {"electrons": 0.197, "holes": 2.111}, "r2scan_gap_at_one_k_point_ev": 2.582, "largest_force_left_ev_angstrom": 0.025, "structure_from_learned_potential": {"lattice_angstrom": [[9.228, 5.328, 0.0], [-9.228, 5.328, 0.0], [0.0, 0.0, 46.511]], "sites_fractional": [["Si", 0.9998, 0.503, 0.5887], ["Si", 0.1685, 0.8364, 0.5901], ["Si", 0.9999, 0.002, 0.5896], ["Si", 0.1661, 0.3387, 0.5903], ["Si", 0.3354, 0.6685, 0.5887], ["Si", 0.3329, 0.1709, 0.5895], ["Si", 0.5012, 0.5039, 0.5897], ["Si", 0.6668, 0.838, 0.588], ["Si", 0.4984, 0.0062, 0.5903], ["Si", 0.6719, 0.3364, 0.5896], ["Si", 0.8334, 0.6672, 0.5896], ["Si", 0.8297, 0.1652, 0.5907], ["C", 0.1681, 0.669, 0.5761], ["C", 0.333, 0.0034, 0.5758], ["C", 0.1664, 0.171, 0.5765], ["C", 0.3341, 0.5016, 0.5755], ["C", 0.4991, 0.8383, 0.5761], ["C", 0.503, 0.3369, 0.577], ["C", 0.6675, 0.67, 0.5758], ["C", 0.834, 0.0032, 0.5756], ["C", 0.6663, 0.1676, 0.5761], ["C", 0.8343, 0.5022, 0.5751], ["C", 0.001, 0.8349, 0.5765], ["C", 0.9967, 0.3333, 0.5767], ["Si", 0.1669, 0.6672, 0.5353], ["Si", 0.3333, 0.0005, 0.5353], ["Si", 0.1666, 0.1675, 0.5356], ["Si", 0.3334, 0.5, 0.5351], ["Si", 0.4996, 0.8345, 0.5352], ["Si", 0.5006, 0.3339, 0.5356], ["Si", 0.6668, 0.6671, 0.5352], ["Si", 0.8336, 0.0009, 0.5352], ["Si", 0.6666, 0.1666, 0.5354], ["Si", 0.8334, 0.5002, 0.5349], ["Si", 0.0002, 0.8335, 0.5355], ["Si", 0.999, 0.3328, 0.5356], ["C", 0.1667, 0.5, 0.5216], ["C", 0.3333, 0.8333, 0.5216], ["C", 0.1667, 1.0, 0.5216], ["C", 0.3333, 0.3333, 0.5216], ["C", 0.5, 0.6667, 0.5216], ["C", 0.5, 0.1667, 0.5216], ["C", 0.6667, 0.5, 0.5216], ["C", 0.8333, 0.8333, 0.5216], ["C", 0.6667, 1.0, 0.5216], ["C", 0.8333, 0.3333, 0.5216], ["C", 0.0, 0.6667, 0.5216], ["C", 0.0, 0.1667, 0.5216], ["Si", 0.1667, 0.5, 0.4809], ["Si", 0.3333, 0.8333, 0.4809], ["Si", 0.1667, 1.0, 0.4809], ["Si", 0.3333, 0.3333, 0.4809], ["Si", 0.5, 0.6667, 0.4809], ["Si", 0.5, 0.1667, 0.4809], ["Si", 0.6667, 0.5, 0.4809], ["Si", 0.8333, 0.8333, 0.4809], ["Si", 0.6667, 1.0, 0.4809], ["Si", 0.8333, 0.3333, 0.4809], ["Si", 0.0, 0.6667, 0.4809], ["Si", 0.0, 0.1667, 0.4809], ["C", 0.1667, 0.6667, 0.4674], ["C", 0.3333, 0.0, 0.4674], ["C", 0.1667, 0.1667, 0.4674], ["C", 0.3333, 0.5, 0.4674], ["C", 0.5, 0.8333, 0.4674], ["C", 0.5, 0.3333, 0.4674], ["C", 0.6667, 0.6667, 0.4674], ["C", 0.8333, 0.0, 0.4674], ["C", 0.6667, 0.1667, 0.4674], ["C", 0.8333, 0.5, 0.4674], ["C", 0.0, 0.8333, 0.4674], ["C", 0.0, 0.3333, 0.4674], ["Si", 0.1667, 0.6667, 0.4268], ["Si", 0.3333, 0.0, 0.4268], ["Si", 0.1667, 0.1667, 0.4268], ["Si", 0.3333, 0.5, 0.4268], ["Si", 0.5, 0.8333, 0.4268], ["Si", 0.5, 0.3333, 0.4268], ["Si", 0.6667, 0.6667, 0.4268], ["Si", 0.8333, 0.0, 0.4268], ["Si", 0.6667, 0.1667, 0.4268], ["Si", 0.8333, 0.5, 0.4268], ["Si", 0.0, 0.8333, 0.4268], ["Si", 0.0, 0.3333, 0.4268], ["C", 1.0, 0.5, 0.4134], ["C", 0.1667, 0.8333, 0.4134], ["C", 0.0, 0.0, 0.4134], ["C", 0.1667, 0.3333, 0.4134], ["C", 0.3333, 0.6667, 0.4134], ["C", 0.3333, 0.1667, 0.4134], ["C", 0.5, 0.5, 0.4134], ["C", 0.6667, 0.8333, 0.4134], ["C", 0.5, 1.0, 0.4134], ["C", 0.6667, 0.3333, 0.4134], ["C", 0.8333, 0.6667, 0.4134], ["C", 0.8333, 0.1667, 0.4134], ["Si", 1.0, 0.5, 0.3727], ["Si", 0.1667, 0.8333, 0.3727], ["Si", 0.0, 0.0, 0.3727], ["Si", 0.1667, 0.3333, 0.3727], ["Si", 0.3333, 0.6667, 0.3727], ["Si", 0.3333, 0.1667, 0.3727], ["Si", 0.5, 0.5, 0.3727], ["Si", 0.6667, 0.8333, 0.3727], ["Si", 0.5, 1.0, 0.3727], ["Si", 0.6667, 0.3333, 0.3727], ["Si", 0.8333, 0.6667, 0.3727], ["Si", 0.8333, 0.1667, 0.3727], ["C", 0.1667, 0.6667, 0.3591], ["C", 0.3333, 0.0, 0.3591], ["C", 0.1667, 0.1667, 0.3591], ["C", 0.3333, 0.5, 0.3591], ["C", 0.5, 0.8333, 0.3591], ["C", 0.5, 0.3333, 0.3591], ["C", 0.6667, 0.6667, 0.3591], ["C", 0.8333, 0.0, 0.3591], ["C", 0.6667, 0.1667, 0.3591], ["C", 0.8333, 0.5, 0.3591], ["C", 0.0, 0.8333, 0.3591], ["C", 0.0, 0.3333, 0.3591], ["H", 0.1667, 0.6667, 0.3361], ["H", 0.3333, 0.0, 0.3361], ["H", 0.1667, 0.1667, 0.3361], ["H", 0.3333, 0.5, 0.3361], ["H", 0.5, 0.8333, 0.3361], ["H", 0.5, 0.3333, 0.3361], ["H", 0.6667, 0.6667, 0.3361], ["H", 0.8333, 0.0, 0.3361], ["H", 0.6667, 0.1667, 0.3361], ["H", 0.8333, 0.5, 0.3361], ["H", 0.0, 0.8333, 0.3361], ["H", 0.0, 0.3333, 0.3361], ["Si", 0.9995, 0.5025, 0.0005], ["Si", 0.1656, 0.8348, 0.9996], ["Si", 0.0012, 0.0013, 0.9997], ["Si", 0.1646, 0.3356, 0.0012], ["Si", 0.3338, 0.6698, 0.9996], ["Si", 0.3318, 0.1688, 0.9992], ["Si", 0.5009, 0.5022, 1.0], ["Si", 0.6651, 0.8334, 0.9998], ["Si", 0.4995, 0.0026, 0.0003], ["Si", 0.6637, 0.3356, 0.9991], ["Si", 0.8328, 0.6676, 0.9998], ["Si", 0.8327, 0.1703, 0.0011], ["C", 0.167, 0.6689, 0.0131], ["C", 0.3316, 0.002, 0.013], ["C", 0.1667, 0.169, 0.0135], ["C", 0.334, 0.503, 0.0131], ["C", 0.4992, 0.8351, 0.0135], ["C", 0.4983, 0.3343, 0.013], ["C", 0.6666, 0.6679, 0.0136], ["C", 0.8331, 0.0016, 0.0127], ["C", 0.6657, 0.1701, 0.0136], ["C", 0.8315, 0.4999, 0.0133], ["C", 0.9995, 0.834, 0.0134], ["C", 0.9989, 0.3362, 0.0144], ["Si", 0.1668, 0.6672, 0.054], ["Si", 0.3328, 0.0004, 0.0539], ["Si", 0.1669, 0.1669, 0.054], ["Si", 0.3337, 0.5008, 0.054], ["Si", 0.4997, 0.8334, 0.054], ["Si", 0.4998, 0.3334, 0.0539], ["Si", 0.6667, 0.6668, 0.054], ["Si", 0.8333, 0.0001, 0.0538], ["Si", 0.6665, 0.1677, 0.0541], ["Si", 0.8328, 0.4996, 0.054], ["Si", 0.9999, 0.8334, 0.054], ["Si", 0.9996, 0.3339, 0.0545], ["C", 0.1667, 0.5, 0.0676], ["C", 0.3333, 0.8333, 0.0676], ["C", 0.1667, 1.0, 0.0676], ["C", 0.3333, 0.3333, 0.0676], ["C", 0.5, 0.6667, 0.0676], ["C", 0.5, 0.1667, 0.0676], ["C", 0.6667, 0.5, 0.0676], ["C", 0.8333, 0.8333, 0.0676], ["C", 0.6667, 1.0, 0.0676], ["C", 0.8333, 0.3333, 0.0676], ["C", 0.0, 0.6667, 0.0676], ["C", 0.0, 0.1667, 0.0676], ["Si", 0.1667, 0.5, 0.1083], ["Si", 0.3333, 0.8333, 0.1083], ["Si", 0.1667, 1.0, 0.1083], ["Si", 0.3333, 0.3333, 0.1083], ["Si", 0.5, 0.6667, 0.1083], ["Si", 0.5, 0.1667, 0.1083], ["Si", 0.6667, 0.5, 0.1083], ["Si", 0.8333, 0.8333, 0.1083], ["Si", 0.6667, 1.0, 0.1083], ["Si", 0.8333, 0.3333, 0.1083], ["Si", 0.0, 0.6667, 0.1083], ["Si", 0.0, 0.1667, 0.1083], ["C", 0.1667, 0.6667, 0.1218], ["C", 0.3333, 0.0, 0.1218], ["C", 0.1667, 0.1667, 0.1218], ["C", 0.3333, 0.5, 0.1218], ["C", 0.5, 0.8333, 0.1218], ["C", 0.5, 0.3333, 0.1218], ["C", 0.6667, 0.6667, 0.1218], ["C", 0.8333, 0.0, 0.1218], ["C", 0.6667, 0.1667, 0.1218], ["C", 0.8333, 0.5, 0.1218], ["C", 0.0, 0.8333, 0.1218], ["C", 0.0, 0.3333, 0.1218], ["Si", 0.1667, 0.6667, 0.1624], ["Si", 0.3333, 0.0, 0.1624], ["Si", 0.1667, 0.1667, 0.1624], ["Si", 0.3333, 0.5, 0.1624], ["Si", 0.5, 0.8333, 0.1624], ["Si", 0.5, 0.3333, 0.1624], ["Si", 0.6667, 0.6667, 0.1624], ["Si", 0.8333, 0.0, 0.1624], ["Si", 0.6667, 0.1667, 0.1624], ["Si", 0.8333, 0.5, 0.1624], ["Si", 0.0, 0.8333, 0.1624], ["Si", 0.0, 0.3333, 0.1624], ["C", 1.0, 0.5, 0.1758], ["C", 0.1667, 0.8333, 0.1758], ["C", 0.0, 0.0, 0.1758], ["C", 0.1667, 0.3333, 0.1758], ["C", 0.3333, 0.6667, 0.1758], ["C", 0.3333, 0.1667, 0.1758], ["C", 0.5, 0.5, 0.1758], ["C", 0.6667, 0.8333, 0.1758], ["C", 0.5, 1.0, 0.1758], ["C", 0.6667, 0.3333, 0.1758], ["C", 0.8333, 0.6667, 0.1758], ["C", 0.8333, 0.1667, 0.1758], ["Si", 1.0, 0.5, 0.2165], ["Si", 0.1667, 0.8333, 0.2165], ["Si", 0.0, 0.0, 0.2165], ["Si", 0.1667, 0.3333, 0.2165], ["Si", 0.3333, 0.6667, 0.2165], ["Si", 0.3333, 0.1667, 0.2165], ["Si", 0.5, 0.5, 0.2165], ["Si", 0.6667, 0.8333, 0.2165], ["Si", 0.5, 1.0, 0.2165], ["Si", 0.6667, 0.3333, 0.2165], ["Si", 0.8333, 0.6667, 0.2165], ["Si", 0.8333, 0.1667, 0.2165], ["C", 0.1667, 0.6667, 0.2301], ["C", 0.3333, 0.0, 0.2301], ["C", 0.1667, 0.1667, 0.2301], ["C", 0.3333, 0.5, 0.2301], ["C", 0.5, 0.8333, 0.2301], ["C", 0.5, 0.3333, 0.2301], ["C", 0.6667, 0.6667, 0.2301], ["C", 0.8333, 0.0, 0.2301], ["C", 0.6667, 0.1667, 0.2301], ["C", 0.8333, 0.5, 0.2301], ["C", 0.0, 0.8333, 0.2301], ["C", 0.0, 0.3333, 0.2301], ["H", 0.1667, 0.6667, 0.2531], ["H", 0.3333, 0.0, 0.2531], ["H", 0.1667, 0.1667, 0.2531], ["H", 0.3333, 0.5, 0.2531], ["H", 0.5, 0.8333, 0.2531], ["H", 0.5, 0.3333, 0.2531], ["H", 0.6667, 0.6667, 0.2531], ["H", 0.8333, 0.0, 0.2531], ["H", 0.6667, 0.1667, 0.2531], ["H", 0.8333, 0.5, 0.2531], ["H", 0.0, 0.8333, 0.2531], ["H", 0.0, 0.3333, 0.2531], ["O", 0.3426, 0.6644, 0.6243], ["Zr", 0.3124, 0.0147, 0.6508], ["O", 0.0072, 0.94, 0.9026], ["O", 0.1692, 0.8359, 0.964], ["O", 0.7785, 0.2478, 0.733], ["O", 0.4163, 0.4623, 0.8561], ["O", 0.8527, 0.6577, 0.6843], ["O", 0.117, 0.3609, 0.6826], ["O", 0.7188, 0.8025, 0.6719], ["O", 0.6598, 0.4943, 0.9102], ["O", 0.0446, 0.486, 0.7807], ["O", 0.5003, 0.5012, 0.9643], ["O", 0.6225, 0.258, 0.7895], ["Zr", 0.5139, 0.6758, 0.9364], ["O", 0.9928, 0.8705, 0.7902], ["Zr", 0.6027, 0.8805, 0.8758], ["O", 0.6354, 0.3679, 0.6752], ["O", 0.0551, 0.5873, 0.6795], ["Zr", 0.4389, 0.6107, 0.8099], ["O", 0.7226, 0.053, 0.6831], ["O", 0.2806, 0.9179, 0.9134], ["Zr", 0.653, 0.1421, 0.9362], ["O", 0.2375, 0.4543, 0.814], ["O", 0.6966, 0.3371, 0.6246], ["Zr", 0.8463, 0.9963, 0.6532], ["Zr", 0.0413, 0.7331, 0.7076], ["Zr", 0.8444, 0.5176, 0.6538], ["O", 0.3297, 0.1733, 0.9632], ["O", 0.83, 0.6487, 0.6242], ["O", 0.6787, 0.4377, 0.8477], ["O", 0.6621, 0.8434, 0.6234], ["Zr", 0.8366, 0.5289, 0.934], ["Zr", 0.2348, 0.2694, 0.8287], ["O", 0.9261, 0.5346, 0.7329], ["Ta", 0.5571, 0.3279, 0.8188], ["O", 0.3934, 0.4655, 0.9156], ["O", 0.3862, 0.5818, 0.7672], ["Zr", 0.1684, 0.4105, 0.7689], ["O", 0.8111, 0.145, 0.6267], ["Zr", 0.3865, 0.5992, 0.7192], ["O", 0.0797, 0.0608, 0.8416], ["Zr", 0.006, 0.0172, 0.761], ["O", 0.835, 0.1861, 0.9657], ["Zr", 0.1429, 0.9894, 0.9346], ["O", 0.1831, 0.0831, 0.7353], ["O", 0.474, 0.0664, 0.6815], ["O", 0.5335, 0.1986, 0.9097], ["Zr", 0.4625, 0.33, 0.9315], ["O", 0.9978, 0.1897, 0.9165], ["Zr", 0.7139, 0.3846, 0.7524], ["O", 0.8138, 0.9939, 0.7532], ["Zr", 0.986, 0.0844, 0.8796], ["O", 0.5044, 0.5188, 0.6249], ["O", 0.5872, 0.782, 0.7238], ["Zr", 0.2766, 0.4888, 0.8837], ["O", 0.496, 0.0249, 0.6262], ["O", 0.5293, 0.5561, 0.6873], ["O", 0.4525, 0.9405, 0.8609], ["O", 0.5821, 0.7263, 0.8439], ["Ta", 0.0068, 0.3324, 0.9393], ["O", 0.3374, 0.6742, 0.9637], ["O", 0.2004, 0.9041, 0.8561], ["O", 0.1464, 0.337, 0.9663], ["Zr", 0.3434, 0.0231, 0.7221], ["Zr", 0.6463, 0.5948, 0.8696], ["O", 0.6505, 0.5145, 0.7299], ["Zr", 0.166, 0.5142, 0.6515], ["O", 0.3955, 0.7786, 0.8098], ["O", 0.352, 0.6459, 0.6773], ["O", 0.164, 0.3616, 0.6249], ["O", 0.0053, 0.514, 0.6244], ["O", 0.508, 0.0135, 0.9656], ["Zr", 0.7359, 0.72, 0.7109], ["O", 0.1319, 0.2052, 0.7889], ["O", 0.1982, 0.91, 0.6881], ["Zr", 0.5239, 0.6737, 0.6507], ["O", 0.8325, 0.6567, 0.965], ["Zr", 0.0144, 0.8502, 0.8324], ["O", 0.3292, 0.2038, 0.6841], ["O", 0.0188, 0.6655, 0.916], ["O", 0.8386, 0.3379, 0.9223], ["O", 0.1808, 0.5342, 0.7301], ["O", 0.9881, 0.9999, 0.6244], ["Ta", 0.2799, 0.7866, 0.8386], ["O", 0.3899, 0.1888, 0.8397], ["O", 0.853, 0.3383, 0.6735], ["O", 0.3295, 0.1675, 0.6246], ["Zr", 0.3675, 0.0649, 0.8818], ["O", 0.0182, 0.0014, 0.9652], ["Zr", 0.018, 0.6559, 0.7738], ["O", 0.2361, 0.6281, 0.8599], ["O", 0.6504, 0.8168, 0.9651], ["O", 0.3414, 0.3912, 0.7229], ["O", 0.6412, 0.9909, 0.9126], ["O", 0.4837, 0.974, 0.7388], ["Zr", 0.1527, 0.2075, 0.7028], ["O", 0.3889, 0.7159, 0.9075], ["O", 0.2822, 0.1693, 0.9067], ["O", 0.9231, 0.8149, 0.7324], ["Zr", 0.6779, 0.017, 0.7269], ["O", 0.4674, 0.4205, 0.8024], ["O", 0.653, 0.3371, 0.9629], ["Zr", 0.6621, 0.1764, 0.6579], ["O", 0.6422, 0.7357, 0.9001], ["O", 0.7967, 0.0209, 0.8629], ["Ta", 0.5004, 0.3678, 0.7012], ["O", 0.1071, 0.7275, 0.8153], ["O", 0.1396, 0.4927, 0.9165], ["Zr", 0.9765, 0.3876, 0.7113], ["O", 0.8403, 0.7313, 0.8539], ["O", 0.9843, 0.0421, 0.6854], ["O", 0.0018, 0.5039, 0.9648], ["O", 0.8088, 0.5452, 0.782], ["O", 0.5029, 0.2426, 0.7316], ["O", 0.1338, 0.2977, 0.8651], ["Zr", 0.214, 0.7147, 0.9308], ["O", 0.1718, 0.8115, 0.7434], ["O", 0.0451, 0.2524, 0.7362], ["O", 0.1842, 0.8462, 0.6253]]}, "structure_after_r2scan": {"lattice_angstrom": [[9.228, 5.328, 0.0], [-9.228, 5.328, 0.0], [0.0, 0.0, 46.511]], "sites_fractional": [["Si", 0.0003, 0.5006, 0.5885], ["Si", 0.1684, 0.834, 0.5897], ["Si", 0.9996, 0.9994, 0.5893], ["Si", 0.1662, 0.336, 0.5898], ["Si", 0.3353, 0.6658, 0.5887], ["Si", 0.3323, 0.1677, 0.5894], ["Si", 0.5011, 0.501, 0.5893], ["Si", 0.6666, 0.8347, 0.5879], ["Si", 0.4983, 0.0036, 0.5898], ["Si", 0.6722, 0.3336, 0.5894], ["Si", 0.8336, 0.6645, 0.5895], ["Si", 0.8294, 0.1619, 0.5904], ["C", 0.1683, 0.6669, 0.576], ["C", 0.3328, 0.0012, 0.5756], ["C", 0.1662, 0.1685, 0.5764], ["C", 0.3343, 0.4994, 0.5753], ["C", 0.4992, 0.8359, 0.5762], ["C", 0.5028, 0.334, 0.577], ["C", 0.6678, 0.6675, 0.5758], ["C", 0.8336, 0.0002, 0.5755], ["C", 0.6664, 0.1654, 0.576], ["C", 0.8346, 0.5, 0.5751], ["C", 0.0007, 0.8326, 0.5764], ["C", 0.9966, 0.3309, 0.5766], ["Si", 0.167, 0.6668, 0.5352], ["Si", 0.3332, 0.0001, 0.5352], ["Si", 0.1665, 0.1671, 0.5355], ["Si", 0.3334, 0.4996, 0.5351], ["Si", 0.4995, 0.834, 0.5352], ["Si", 0.5006, 0.3334, 0.5356], ["Si", 0.667, 0.6667, 0.5352], ["Si", 0.8335, 0.0003, 0.5351], ["Si", 0.6666, 0.1662, 0.5353], ["Si", 0.8335, 0.4998, 0.5349], ["Si", 0.0001, 0.8331, 0.5355], ["Si", 0.9988, 0.3323, 0.5355], ["C", 0.1667, 0.5, 0.5216], ["C", 0.3333, 0.8333, 0.5216], ["C", 0.1667, 1.0, 0.5216], ["C", 0.3333, 0.3333, 0.5216], ["C", 0.5, 0.6667, 0.5216], ["C", 0.5, 0.1667, 0.5216], ["C", 0.6667, 0.5, 0.5216], ["C", 0.8333, 0.8333, 0.5216], ["C", 0.6667, 1.0, 0.5216], ["C", 0.8333, 0.3333, 0.5216], ["C", 0.0, 0.6667, 0.5216], ["C", 0.0, 0.1667, 0.5216], ["Si", 0.1667, 0.5, 0.4809], ["Si", 0.3333, 0.8333, 0.4809], ["Si", 0.1667, 1.0, 0.4809], ["Si", 0.3333, 0.3333, 0.4809], ["Si", 0.5, 0.6667, 0.4809], ["Si", 0.5, 0.1667, 0.4809], ["Si", 0.6667, 0.5, 0.4809], ["Si", 0.8333, 0.8333, 0.4809], ["Si", 0.6667, 1.0, 0.4809], ["Si", 0.8333, 0.3333, 0.4809], ["Si", 0.0, 0.6667, 0.4809], ["Si", 0.0, 0.1667, 0.4809], ["C", 0.1667, 0.6667, 0.4674], ["C", 0.3333, 0.0, 0.4674], ["C", 0.1667, 0.1667, 0.4674], ["C", 0.3333, 0.5, 0.4674], ["C", 0.5, 0.8333, 0.4674], ["C", 0.5, 0.3333, 0.4674], ["C", 0.6667, 0.6667, 0.4674], ["C", 0.8333, 0.0, 0.4674], ["C", 0.6667, 0.1667, 0.4674], ["C", 0.8333, 0.5, 0.4674], ["C", 0.0, 0.8333, 0.4674], ["C", 0.0, 0.3333, 0.4674], ["Si", 0.1667, 0.6667, 0.4268], ["Si", 0.3333, 0.0, 0.4268], ["Si", 0.1667, 0.1667, 0.4268], ["Si", 0.3333, 0.5, 0.4268], ["Si", 0.5, 0.8333, 0.4268], ["Si", 0.5, 0.3333, 0.4268], ["Si", 0.6667, 0.6667, 0.4268], ["Si", 0.8333, 0.0, 0.4268], ["Si", 0.6667, 0.1667, 0.4268], ["Si", 0.8333, 0.5, 0.4268], ["Si", 0.0, 0.8333, 0.4268], ["Si", 0.0, 0.3333, 0.4268], ["C", 1.0, 0.5, 0.4134], ["C", 0.1667, 0.8333, 0.4134], ["C", 0.0, 0.0, 0.4134], ["C", 0.1667, 0.3333, 0.4134], ["C", 0.3333, 0.6667, 0.4134], ["C", 0.3333, 0.1667, 0.4134], ["C", 0.5, 0.5, 0.4134], ["C", 0.6667, 0.8333, 0.4134], ["C", 0.5, 1.0, 0.4134], ["C", 0.6667, 0.3333, 0.4134], ["C", 0.8333, 0.6667, 0.4134], ["C", 0.8333, 0.1667, 0.4134], ["Si", 1.0, 0.5, 0.3727], ["Si", 0.1667, 0.8333, 0.3727], ["Si", 0.0, 0.0, 0.3727], ["Si", 0.1667, 0.3333, 0.3727], ["Si", 0.3333, 0.6667, 0.3727], ["Si", 0.3333, 0.1667, 0.3727], ["Si", 0.5, 0.5, 0.3727], ["Si", 0.6667, 0.8333, 0.3727], ["Si", 0.5, 1.0, 0.3727], ["Si", 0.6667, 0.3333, 0.3727], ["Si", 0.8333, 0.6667, 0.3727], ["Si", 0.8333, 0.1667, 0.3727], ["C", 0.1667, 0.6667, 0.3591], ["C", 0.3333, 0.0, 0.3591], ["C", 0.1667, 0.1667, 0.3591], ["C", 0.3333, 0.5, 0.3591], ["C", 0.5, 0.8333, 0.3591], ["C", 0.5, 0.3333, 0.3591], ["C", 0.6667, 0.6667, 0.3591], ["C", 0.8333, 0.0, 0.3591], ["C", 0.6667, 0.1667, 0.3591], ["C", 0.8333, 0.5, 0.3591], ["C", 0.0, 0.8333, 0.3591], ["C", 0.0, 0.3333, 0.3591], ["H", 0.1667, 0.6667, 0.3361], ["H", 0.3333, 0.0, 0.3361], ["H", 0.1667, 0.1667, 0.3361], ["H", 0.3333, 0.5, 0.3361], ["H", 0.5, 0.8333, 0.3361], ["H", 0.5, 0.3333, 0.3361], ["H", 0.6667, 0.6667, 0.3361], ["H", 0.8333, 0.0, 0.3361], ["H", 0.6667, 0.1667, 0.3361], ["H", 0.8333, 0.5, 0.3361], ["H", 0.0, 0.8333, 0.3361], ["H", 0.0, 0.3333, 0.3361], ["Si", 0.9998, 0.4998, 0.0003], ["Si", 0.1658, 0.8321, 0.9997], ["Si", 0.0014, 0.9987, 0.9996], ["Si", 0.1643, 0.3327, 0.0011], ["Si", 0.3341, 0.667, 0.9997], ["Si", 0.3317, 0.1664, 0.9993], ["Si", 0.5005, 0.4993, 0.9999], ["Si", 0.6647, 0.8305, 0.9996], ["Si", 0.4994, 0.9998, 0.0002], ["Si", 0.6635, 0.3326, 0.999], ["Si", 0.8329, 0.6651, 0.9996], ["Si", 0.8327, 0.1669, 0.001], ["C", 0.1671, 0.6664, 0.013], ["C", 0.3319, 0.9999, 0.0129], ["C", 0.1667, 0.1668, 0.0134], ["C", 0.3337, 0.5001, 0.013], ["C", 0.4994, 0.833, 0.0134], ["C", 0.4984, 0.332, 0.0129], ["C", 0.6667, 0.6655, 0.0134], ["C", 0.8331, 0.9988, 0.0124], ["C", 0.6658, 0.1676, 0.0134], ["C", 0.8317, 0.4976, 0.013], ["C", 0.9995, 0.8316, 0.0133], ["C", 0.9987, 0.3335, 0.0143], ["Si", 0.1668, 0.6667, 0.0539], ["Si", 0.3328, 0.0, 0.0538], ["Si", 0.1669, 0.1665, 0.054], ["Si", 0.3336, 0.5002, 0.0539], ["Si", 0.4997, 0.8331, 0.054], ["Si", 0.4997, 0.3329, 0.0539], ["Si", 0.6667, 0.6664, 0.0539], ["Si", 0.8332, 0.9994, 0.0537], ["Si", 0.6665, 0.1672, 0.054], ["Si", 0.8327, 0.4991, 0.0539], ["Si", 0.9998, 0.8328, 0.0539], ["Si", 0.9995, 0.3334, 0.0545], ["C", 0.1667, 0.5, 0.0676], ["C", 0.3333, 0.8333, 0.0676], ["C", 0.1667, 1.0, 0.0676], ["C", 0.3333, 0.3333, 0.0676], ["C", 0.5, 0.6667, 0.0676], ["C", 0.5, 0.1667, 0.0676], ["C", 0.6667, 0.5, 0.0676], ["C", 0.8333, 0.8333, 0.0676], ["C", 0.6667, 1.0, 0.0676], ["C", 0.8333, 0.3333, 0.0676], ["C", 0.0, 0.6667, 0.0676], ["C", 0.0, 0.1667, 0.0676], ["Si", 0.1667, 0.5, 0.1083], ["Si", 0.3333, 0.8333, 0.1083], ["Si", 0.1667, 1.0, 0.1083], ["Si", 0.3333, 0.3333, 0.1083], ["Si", 0.5, 0.6667, 0.1083], ["Si", 0.5, 0.1667, 0.1083], ["Si", 0.6667, 0.5, 0.1083], ["Si", 0.8333, 0.8333, 0.1083], ["Si", 0.6667, 1.0, 0.1083], ["Si", 0.8333, 0.3333, 0.1083], ["Si", 0.0, 0.6667, 0.1083], ["Si", 0.0, 0.1667, 0.1083], ["C", 0.1667, 0.6667, 0.1218], ["C", 0.3333, 0.0, 0.1218], ["C", 0.1667, 0.1667, 0.1218], ["C", 0.3333, 0.5, 0.1218], ["C", 0.5, 0.8333, 0.1218], ["C", 0.5, 0.3333, 0.1218], ["C", 0.6667, 0.6667, 0.1218], ["C", 0.8333, 0.0, 0.1218], ["C", 0.6667, 0.1667, 0.1218], ["C", 0.8333, 0.5, 0.1218], ["C", 0.0, 0.8333, 0.1218], ["C", 0.0, 0.3333, 0.1218], ["Si", 0.1667, 0.6667, 0.1624], ["Si", 0.3333, 0.0, 0.1624], ["Si", 0.1667, 0.1667, 0.1624], ["Si", 0.3333, 0.5, 0.1624], ["Si", 0.5, 0.8333, 0.1624], ["Si", 0.5, 0.3333, 0.1624], ["Si", 0.6667, 0.6667, 0.1624], ["Si", 0.8333, 0.0, 0.1624], ["Si", 0.6667, 0.1667, 0.1624], ["Si", 0.8333, 0.5, 0.1624], ["Si", 0.0, 0.8333, 0.1624], ["Si", 0.0, 0.3333, 0.1624], ["C", 1.0, 0.5, 0.1758], ["C", 0.1667, 0.8333, 0.1758], ["C", 0.0, 0.0, 0.1758], ["C", 0.1667, 0.3333, 0.1758], ["C", 0.3333, 0.6667, 0.1758], ["C", 0.3333, 0.1667, 0.1758], ["C", 0.5, 0.5, 0.1758], ["C", 0.6667, 0.8333, 0.1758], ["C", 0.5, 1.0, 0.1758], ["C", 0.6667, 0.3333, 0.1758], ["C", 0.8333, 0.6667, 0.1758], ["C", 0.8333, 0.1667, 0.1758], ["Si", 1.0, 0.5, 0.2165], ["Si", 0.1667, 0.8333, 0.2165], ["Si", 0.0, 0.0, 0.2165], ["Si", 0.1667, 0.3333, 0.2165], ["Si", 0.3333, 0.6667, 0.2165], ["Si", 0.3333, 0.1667, 0.2165], ["Si", 0.5, 0.5, 0.2165], ["Si", 0.6667, 0.8333, 0.2165], ["Si", 0.5, 1.0, 0.2165], ["Si", 0.6667, 0.3333, 0.2165], ["Si", 0.8333, 0.6667, 0.2165], ["Si", 0.8333, 0.1667, 0.2165], ["C", 0.1667, 0.6667, 0.2301], ["C", 0.3333, 0.0, 0.2301], ["C", 0.1667, 0.1667, 0.2301], ["C", 0.3333, 0.5, 0.2301], ["C", 0.5, 0.8333, 0.2301], ["C", 0.5, 0.3333, 0.2301], ["C", 0.6667, 0.6667, 0.2301], ["C", 0.8333, 0.0, 0.2301], ["C", 0.6667, 0.1667, 0.2301], ["C", 0.8333, 0.5, 0.2301], ["C", 0.0, 0.8333, 0.2301], ["C", 0.0, 0.3333, 0.2301], ["H", 0.1667, 0.6667, 0.2531], ["H", 0.3333, 0.0, 0.2531], ["H", 0.1667, 0.1667, 0.2531], ["H", 0.3333, 0.5, 0.2531], ["H", 0.5, 0.8333, 0.2531], ["H", 0.5, 0.3333, 0.2531], ["H", 0.6667, 0.6667, 0.2531], ["H", 0.8333, 0.0, 0.2531], ["H", 0.6667, 0.1667, 0.2531], ["H", 0.8333, 0.5, 0.2531], ["H", 0.0, 0.8333, 0.2531], ["H", 0.0, 0.3333, 0.2531], ["O", 0.3425, 0.6596, 0.6243], ["Zr", 0.312, 0.0086, 0.6503], ["O", 0.0138, 0.9346, 0.9032], ["O", 0.1692, 0.831, 0.964], ["O", 0.7786, 0.2373, 0.7325], ["O", 0.4191, 0.4599, 0.8552], ["O", 0.8548, 0.6498, 0.6843], ["O", 0.1164, 0.3505, 0.6822], ["O", 0.7199, 0.7939, 0.6718], ["O", 0.6619, 0.4876, 0.9103], ["O", 0.0456, 0.4711, 0.7801], ["O", 0.5002, 0.4967, 0.9642], ["O", 0.6229, 0.247, 0.7892], ["Zr", 0.5142, 0.6694, 0.9368], ["O", 0.9947, 0.8607, 0.7903], ["Zr", 0.607, 0.8735, 0.8758], ["O", 0.6356, 0.36, 0.6748], ["O", 0.0566, 0.5788, 0.6794], ["Zr", 0.4422, 0.6004, 0.8101], ["O", 0.7219, 0.0443, 0.6827], ["O", 0.2815, 0.9095, 0.9133], ["Zr", 0.6532, 0.1353, 0.9363], ["O", 0.2398, 0.4417, 0.8131], ["O", 0.699, 0.3331, 0.6244], ["Zr", 0.8457, 0.9883, 0.6528], ["Zr", 0.0431, 0.7234, 0.7075], ["Zr", 0.8458, 0.5118, 0.6531], ["O", 0.3304, 0.1689, 0.9631], ["O", 0.8306, 0.6444, 0.6243], ["O", 0.6808, 0.4321, 0.8476], ["O", 0.662, 0.8376, 0.6234], ["Zr", 0.8379, 0.5232, 0.9344], ["Zr", 0.2379, 0.2588, 0.8282], ["O", 0.9265, 0.5237, 0.7327], ["Ta", 0.5613, 0.3198, 0.8187], ["O", 0.3972, 0.4584, 0.9147], ["O", 0.3895, 0.5697, 0.767], ["Zr", 0.1724, 0.398, 0.7685], ["O", 0.809, 0.1381, 0.6263], ["Zr", 0.3884, 0.5896, 0.7192], ["O", 0.0827, 0.0508, 0.8415], ["Zr", 0.0058, 0.0032, 0.7605], ["O", 0.8353, 0.1805, 0.9654], ["Zr", 0.1475, 0.9856, 0.9357], ["O", 0.1833, 0.0712, 0.7347], ["O", 0.475, 0.0589, 0.6811], ["O", 0.5345, 0.1915, 0.9096], ["Zr", 0.4649, 0.3241, 0.9315], ["O", 0.0004, 0.1859, 0.9159], ["Zr", 0.7147, 0.3729, 0.7521], ["O", 0.8142, 0.9821, 0.7528], ["Zr", 0.9916, 0.0763, 0.8797], ["O", 0.5048, 0.5142, 0.6246], ["O", 0.589, 0.7731, 0.7231], ["Zr", 0.2768, 0.4799, 0.8837], ["O", 0.4951, 0.0216, 0.6258], ["O", 0.5301, 0.547, 0.6873], ["O", 0.4575, 0.9334, 0.8602], ["O", 0.5885, 0.7204, 0.8434], ["Ta", 0.0068, 0.3256, 0.9392], ["O", 0.3378, 0.6686, 0.9637], ["O", 0.2055, 0.8952, 0.8555], ["O", 0.1471, 0.3323, 0.9661], ["Zr", 0.3451, 0.0146, 0.7215], ["Zr", 0.6501, 0.5885, 0.8695], ["O", 0.6524, 0.504, 0.7296], ["Zr", 0.1668, 0.507, 0.6511], ["O", 0.4007, 0.77, 0.8088], ["O", 0.3524, 0.6355, 0.6774], ["O", 0.1643, 0.3569, 0.6245], ["O", 0.0066, 0.5099, 0.6243], ["O", 0.5074, 0.0085, 0.9654], ["Zr", 0.7381, 0.7109, 0.7105], ["O", 0.1372, 0.1934, 0.7884], ["O", 0.201, 0.8991, 0.688], ["Zr", 0.5245, 0.667, 0.6505], ["O", 0.8329, 0.6533, 0.9648], ["Zr", 0.0185, 0.8405, 0.8323], ["O", 0.3295, 0.1941, 0.6841], ["O", 0.0197, 0.6573, 0.9159], ["O", 0.839, 0.3315, 0.9223], ["O", 0.1822, 0.5229, 0.7299], ["O", 0.9884, 0.9962, 0.6242], ["Ta", 0.2874, 0.78, 0.8377], ["O", 0.3931, 0.1802, 0.8392], ["O", 0.8537, 0.3307, 0.6733], ["O", 0.3279, 0.1619, 0.6246], ["Zr", 0.3684, 0.055, 0.882], ["O", 0.0192, 0.9984, 0.965], ["Zr", 0.0211, 0.6424, 0.7738], ["O", 0.2444, 0.6196, 0.8583], ["O", 0.6495, 0.8138, 0.9648], ["O", 0.3412, 0.3804, 0.7227], ["O", 0.6424, 0.9859, 0.9122], ["O", 0.4837, 0.9625, 0.7379], ["Zr", 0.152, 0.1974, 0.7024], ["O", 0.3883, 0.7075, 0.9075], ["O", 0.285, 0.1623, 0.9063], ["O", 0.9248, 0.8059, 0.7321], ["Zr", 0.678, 0.0059, 0.7265], ["O", 0.4705, 0.4104, 0.8022], ["O", 0.6533, 0.3325, 0.9627], ["Zr", 0.6628, 0.1697, 0.6575], ["O", 0.6417, 0.7278, 0.9001], ["O", 0.8019, 0.0118, 0.8633], ["Ta", 0.5011, 0.359, 0.701], ["O", 0.1123, 0.7198, 0.8148], ["O", 0.1399, 0.4851, 0.916], ["Zr", 0.977, 0.3773, 0.711], ["O", 0.8451, 0.7257, 0.8547], ["O", 0.9835, 0.0324, 0.6851], ["O", 0.0033, 0.4999, 0.9645], ["O", 0.8114, 0.5334, 0.782], ["O", 0.504, 0.2328, 0.7312], ["O", 0.1391, 0.2888, 0.8645], ["Zr", 0.2137, 0.7065, 0.931], ["O", 0.171, 0.7986, 0.7435], ["O", 0.0442, 0.2403, 0.7356], ["O", 0.1833, 0.8421, 0.6249]]}, "definitions": "The barrier for holes is the channel's valence edge less the insulator's, and that for electrons is the insulator's conduction edge less the channel's. By our own rule, the glass's valence edge passes over one filled level for every 20 anions, which in oxides usually puts it 0.2 to 0.7 eV under the highest, and with nitrogen can put it further. Its conduction edge passes over up to as many empty levels that are spread over fewer than ten atoms.", "run_times": ["r²SCAN and HSE06 on the channel's crystal (8 atoms): 8 s on 16 vCPUs (Intel Xeon).", "melt, quench and vibrations of the glass with PET-MAD, 6 runs (107 atoms): 2,308 to 2,404 s each on 4 vCPUs (AMD EPYC).", "r²SCAN relaxation of the glass in the DFT code, 6 runs (107 atoms): 113 to 614 s each on 16 vCPUs (AMD EPYC, Intel Xeon).", "levels of the glass in the DFT code, once with HSE06 and twice with dielectric-dependent PBE0, 6 runs (107 atoms): 336 to 632 s each on 16 vCPUs (AMD EPYC, Intel Xeon).", "melt and quench of the insulator on the channel with PET-MAD, 10 runs (287 atoms): 850 to 3,251 s each on 16 vCPUs (AMD EPYC, Intel Xeon).", "r²SCAN relaxation of the stack in the DFT code, 10 runs (383 atoms): 205 to 631 s each on 16 vCPUs (AMD EPYC, Intel Xeon)."]}